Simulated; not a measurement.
{"formula": "Ta2WFe", "space_group": "P4/mmm", "property": "relaxed structure and formation energy", "method": {"name": "r²SCAN", "program": "dft", "known_error": "On magnetic metals in our tests, it missed measured formation enthalpies by 0.08 eV per atom and volumes by 2% on average. Its competing phases and elements may have used any of our builds. Put on one zero, their energies agreed within 0.13 meV per atom in nine of ten, but about one magnetic run in fifty ended in another state."}, "notes": ["A learned potential took the relaxation's first steps, and DFT finished it. No distortion of lower symmetry was looked for, except any that an order of spins or orbitals brings, so the crystal may be unstable against one.", "The values with spin–orbit coupling rest on a further run, with no atom moved and the spins started along c. All the others leave it out.", "The hull is built from a list of measured and predicted phases of these elements, in the same method. Most of those were relaxed by a learned potential and then loosely by DFT, which in a few left the potential's cell as it was.", "In our tests the cohesive energies of 22 transition metals missed by 0.4 eV per atom on average, and a compound carries its elements' errors in proportion.", "The states at the Fermi level are averaged over about 0.1 eV.", "The formation energy is relative to bcc Ta, bcc W and ferromagnetic bcc Fe.", "r²SCAN puts the magnetic metals Cr, Fe and Co too low in energy beside many of their compounds, so one that has been made can seem unstable, most of all where that element is among its competing phases. In our tests, the formation energies of CoSb, Co₂P, Zr₂Co, HfCo₂, FeGe, FeSi and Cr₃Si lay about 0.1 to 0.2 eV per atom above measured ones, but those of Pt's alloys with Cr or Fe (CrPt₃, FePt, FePt₃ and Fe₃Pt) lay about as far below.", "r²SCAN can give a metal moments that are too large, or that the real one lacks, and can choose the wrong order."], "structure": {"cell": {"a": 3.178, "c": 6.228}, "sites": [["Ta", "2g", 0, 0, 0.2577], ["W", "1c", 0.5, 0.5, 0], ["Fe", "1d", 0.5, 0.5, 0.5]], "relaxed_in": "r²SCAN", "before_relaxation": {"source": "a calculated one from the Alexandria database", "space_group": "P4/mmm", "cell": {"a": 3.178, "c": 6.273}, "sites": [["Ta", "2g", 0, 0, 0.2584], ["W", "1c", 0.5, 0.5, 0], ["Fe", "1d", 0.5, 0.5, 0.5]]}}, "values": {"formation_energy_eV_per_atom": -0.046, "energy_above_hull_meV_per_atom": 54, "cohesive_energy_eV_per_atom": 7.18, "band_gap_eV": 0.0, "states_at_fermi_level_per_eV_per_atom": 0.63, "unenhanced_sommerfeld_coefficient_mJ_per_K2_per_mol_of_atoms": 1.48, "density_g_per_cm3": 15.88, "volume_Å3_per_atom": 15.72, "magnetic_order": "ferromagnetic", "kind_of_order_is_decided_in_this_method": true, "net_moment_μB_per_formula_unit": 1.02, "formation_energy_with_spin_orbit_eV_per_atom": -0.05, "band_gap_with_spin_orbit_eV": 0.0, "states_at_fermi_level_with_spin_orbit_per_eV_per_atom": 0.61, "dimensions_of_bonding": 3, "is_polar": false, "nearest_neighbours_Å": {"Ta–Fe": 2.71, "Ta–W": 2.76}, "neighbours": {"Ta": "4 Fe at 2.71 Å, 4 W at 2.76 Å and 6 Ta (1 at 3.02, 4 at 3.18 and 1 at 3.21 Å)", "W": "8 Ta at 2.76 Å, 2 Fe at 3.11 Å and 4 W at 3.18 Å", "Fe": "8 Ta at 2.71 Å, 2 W at 3.11 Å and 4 Fe at 3.18 Å"}, "lowest_mixture_of_other_formulas": [{"formula": "Ta7Fe6", "space_group": "R-3m", "share_of_atoms": 0.542, "formation_energy_eV_per_atom": -0.089, "structure_is_from": "the Materials Project"}, {"formula": "Ta4W5", "space_group": "P-3m1", "share_of_atoms": 0.375, "formation_energy_eV_per_atom": -0.113, "structure_is_by_analogy": true}, {"formula": "TaW", "space_group": "Imma", "share_of_atoms": 0.083, "formation_energy_eV_per_atom": -0.107, "structure_is_from": "OQMD"}], "energy_above_that_mixture_meV_per_atom": 54}, "notes_on_the_results": {"notes": ["Another structure of this formula, one built by analogy with a form of Ta₂MoFe, in space group Fm-3m, lies 33 meV per atom above the crystal."]}, "run_times": {"relaxation_and_ground_state": ["The learned potential PET-OMat, first guess at the structure, which DFT may not use (4 atoms): 11 s on 4 vCPUs (AMD EPYC).", "r²SCAN single point, 15 runs: from 3 s (4 atoms, 720 k-points, light settings) to 37 s (8 atoms, 676 k-points, spin-polarised) on 4 vCPUs (AMD EPYC), summing to 3.6 min.", "r²SCAN single point (16 atoms, 196 k-points, spin-polarised, light settings): 12 s on 16 vCPUs (AMD EPYC).", "r²SCAN relaxation (4 atoms, 576 k-points, spin-polarised, 5 steps): 8 s on 4 vCPUs (AMD EPYC).", "r²SCAN relaxation, 3 runs (spin-polarised): from 11 s (8 atoms, 288 k-points, 6 steps) to 18 s (4 atoms, 3,388 k-points, 6 steps) on 16 vCPUs (AMD EPYC), summing to 46 s.", "r²SCAN single point (4 atoms, 576 k-points, spin-polarised, light settings): 18 s on 4 vCPUs (AMD EPYC).", "r²SCAN single point with band energies (4 atoms, 3,388 k-points, bands at 306 k-points, spin-polarised): 12 s on 16 vCPUs (AMD EPYC).", "r²SCAN single point with density of states (4 atoms, 2,250 k-points, spin-polarised): 30 s on 4 vCPUs (AMD EPYC).", "r²SCAN+SOC single point with density of states (4 atoms, 2,250 k-points): 26 s on 16 vCPUs (AMD EPYC).", "Together these used 44 vCPU-minutes."]}}